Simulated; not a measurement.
{"formula": "Ca3NpHf2N6", "space_group": "C2/m", "property": "electric field gradients and quadrupole couplings", "method": {"name": "r²SCAN", "program": "dft", "known_error": "In our tests on 74 crystals, none a known magnet or with a U, 83 quadrupole couplings lay typically 10% from the measured ones, but small ones can be far off, and in four salts with nearly degenerate d orbitals Fe's Mössbauer splittings were mostly 1.6 to 3 times too large."}, "notes": ["The gradients are for atoms at rest. Vzz is the tensor's principal value of largest size. A coupling is the size of eQVzz/h, for the isotope's tabulated quadrupole moment Q (Stone, IAEA, INDC(NDS)-0833, 2021). A site's number counts its element's sites in the structure's order.", "Spin–orbit coupling is left out, which can move the gradients at and beside Np and Hf. In our tests it moved some heavy elements' by next to nothing, and Bi's in Bi₂Se₃ by over half.", "The gradients are those of the magnetic state, whose order, uneven filling of the orbitals or slight distortion can give a site a gradient or an asymmetry that the structure's symmetry forbids. Where it makes a site's atoms differ, the largest is given. An NQR line leaves out the hyperfine field of that order, which would split it.", "The remaining notes are on the crystal's structure and ground state.", "A partly filled 5f shell has several states in r²SCAN, and a calculation can end in one that is up to 0.1 eV per atom above the lowest, with another gap and another ranking of the magnetic orders. In our tests, r²SCAN's volumes for metals with moments on uranium, plutonium or americium ran from 6% too small to 15% too large.", "The ground state's moments on neptunium are the spins alone, without the orbital moments that spin–orbit coupling brings. The real moments on neptunium, and their order, may be quite different, and in many such metals they vanish.", "DFT can miss strong correlation in the 5f bands of neptunium, so the real states at the Fermi level may be quite different.", "r²SCAN can give a metal moments that are too large, or that the real one lacks, and can choose the wrong order."], "caution": "Some of these results are doubtful; see the notes after them.", "structure": {"cell": {"a": 14.797, "b": 3.355, "c": 6.845, "beta": 104.42}, "sites": [["Ca", "2a", 0, 0, 0], ["Ca", "4i", 0.331, 0, 0.6678], ["Np", "2c", 0, 0, 0.5], ["Hf", "4i", 0.3305, 0, 0.1591], ["N", "4i", 0.1628, 0, 0.6132], ["N", "4i", 0.176, 0, 0.0654], ["N", "4i", 0.4869, 0, 0.257]], "relaxed_in": "r²SCAN", "starting_structure": "a calculated one from the Alexandria database"}, "values": {"sites": {"Ca1": {"Vzz_1e21_V_per_m2": -2.3, "asymmetry": 0.79, "isotope": "43Ca", "quadrupole_coupling_size_MHz": 2.27, "highest_NQR_line_MHz": 0.454}, "Ca2": {"Vzz_1e21_V_per_m2": -1.9, "asymmetry": 0.22, "isotope": "43Ca", "quadrupole_coupling_size_MHz": 1.88, "highest_NQR_line_MHz": 0.4}, "Np": {"Vzz_1e21_V_per_m2": null}, "Hf": {"Vzz_1e21_V_per_m2": 9.55, "asymmetry": 0.9, "isotope": "177Hf", "quadrupole_coupling_size_MHz": 778, "highest_NQR_line_MHz": 152}, "N1": {"Vzz_1e21_V_per_m2": -1.13, "asymmetry": 0.27, "Vzz_axis": "towards a neighbouring Np", "isotope": "14N", "quadrupole_coupling_size_MHz": 0.559, "highest_NQR_line_MHz": 0.458}, "N2": {"Vzz_1e21_V_per_m2": -0.36, "asymmetry": 0.07, "Vzz_axis": "towards a neighbouring Hf", "isotope": "14N", "quadrupole_coupling_size_MHz": 0.18, "highest_NQR_line_MHz": 0.138}, "N3": {"Vzz_1e21_V_per_m2": 1.24, "asymmetry": 0.72, "Vzz_axis": "along a", "isotope": "14N", "quadrupole_coupling_size_MHz": 0.615, "highest_NQR_line_MHz": 0.571}}}, "ground_state": {"method": "r²SCAN", "program": "dft", "energy_above_hull_meV_per_atom": 18, "magnetic_order": "antiferromagnetic", "kind_of_order_is_decided_in_this_method": false}, "notes_on_the_results": {"notes": ["In 10²¹ V/m², Vzz comes out as +45.9 (asymmetry 0.44) at Np. That isn't given as a value, since the f shell may be partly filled, and this calculation can't be relied on for which of its orbitals are filled.", "By Löwdin's projections, N1's p orbital along the axis of Vzz holds 1.41 electrons, and the two across it 1.41 each on average; N2's p orbital along the axis of Vzz holds 1.44 electrons, and the two across it 1.43 each on average; N3's p orbital along the axis of Vzz holds 1.39 electrons, and the two across it 1.39 each on average. These counts move charge from anions to cations, so they compare only between sites with like neighbours, and to about 0.03 electron. In our tests an imbalance of under 0.2 electron followed the gradient poorly.", "At Ca1, Ca2 and Hf, a coarser mesh of k-points may change the gradient by up to a quarter, or by 0.04 × 10²¹ V/m² where it is small.", "Where the asymmetry is near 1, Vzz's sign and axis say little.", "The remaining notes are on the crystal's structure and ground state.", "The magnetic order is undecided, since the lowest states are too close to rank with confidence.", "The ground state's bands, in r²SCAN, touch or overlap only slightly, and that functional can close a real gap."]}, "run_times": {"this_property": ["r²SCAN single point with electric field gradients, 2 runs (24 atoms, spin-polarised): 4.8 min (324 k-points) and 6.2 min (640 k-points) on 16 vCPUs (Intel Xeon).", "r²SCAN single point (24 atoms, 320 k-points, spin-polarised): 4.1 min on 16 vCPUs (Intel Xeon).", "Together these used 4.0 vCPU-hours."]}}